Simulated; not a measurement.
{"formula": "La3InTe2", "space_group": "Immm", "property": "surface energy and work function", "of": {"face": "(0 1 1)", "terminations": ["Te, with La at 0.99 Å and Te at 1.98 Å beneath it as cut", "La, with In at 0.98 Å beneath it as cut"]}, "method": {"name": "r²SCAN+rVV10 on a slab", "program": "dft", "known_error": "In our r²SCAN tests, work functions were 0.2 eV too low on average and up to 0.7 (37 faces of 16 crystals), and five elements' mean surface energies within 21% of measurement; compounds' are untested."}, "notes": ["The surface stress is rough: in our test on one face of a metal, it went from 0.8 to 1.9 N/m with the mesh and the thickness.", "The cut breaks 11.5 La–Te (3.25 Å) and 2.9 La–In (3.25 Å) bonds per nm², for the two new faces together.", "The slab's two sides differ, so its energy and stress are their means, and any pair of numbers is in the order of the terminations.", "The slab is bare and stoichiometric. A learned potential (PET-OMat) chose its cut and starting positions, from which r²SCAN+rVV10 relaxed it, with its middle held. A reconstruction may have been missed, and no other thickness was tried.", "The values leave out spin–orbit coupling."], "values": {"mean_surface_energy_J_per_m2": 1.04, "work_function_eV": [4.36, 2.75], "mean_tensile_surface_stress_averaged_over_directions_N_per_m": 0.4, "outer_atoms_move_out_from_slab_middle_A": [{"Te": -0.04}, {"La": -0.18}]}, "structure": {"cell": {"a": 4.497, "b": 6.496, "c": 14.111}, "sites": [["La", "2a", 0, 0, 0], ["La", "4i", 0, 0, 0.3338], ["In", "2d", 0.5, 0, 0.5], ["Te", "4j", 0.5, 0, 0.1677]], "relaxed_in": "r²SCAN+rVV10", "starting_structure": "a calculated one from the Alexandria database", "slab": {"atoms": 18, "thickness_A": 17.7, "surface_cell": {"a": 4.5, "b": 8.09, "gamma": 73.9}}}, "ground_state": {"method": "r²SCAN+rVV10", "program": "dft", "energy_above_hull_meV_per_atom": 26, "magnetic_order": "none"}, "notes_on_the_results": {"notes": ["Another cut of this face gives 1.01 J/m²."]}, "run_times": {"this_property": ["The learned potential PET-OMat, first guess at the structure, which DFT may not use (6 atoms): 7 s on 4 vCPUs (Intel Xeon).", "The learned potential PET-OMat, screening and relaxations of candidate slabs, 3 runs (at most 112 atoms): from 33 s (1 face) to 3.8 min (14 faces) on 16 vCPUs, summing to 5.0 min.", "r²SCAN+rVV10 relaxation in a fixed cell, 4 runs (cell with vacuum): from 11 s (12 atoms, 54 k-points, 4 steps) to 2.2 min (36 atoms, 25 k-points, 5 steps) on 16 vCPUs, summing to 4.9 min.", "r²SCAN+rVV10 single point, 7 runs: from 10 s (12 atoms, 117 k-points, cell with vacuum) to 2.4 min (36 atoms, 49 k-points, cell with vacuum) on 16 vCPUs, summing to 7.6 min.", "r²SCAN+rVV10 single point (6 atoms, 1,620 k-points): 86 s on 4 vCPUs (AMD EPYC).", "Together these used 4.8 vCPU-hours.", "These runs were for 4 cuts of its faces together."]}}